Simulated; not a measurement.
{"formula": "AlPS4", "space_group": "P-42c", "property": "point defect", "of": {"defect": "Mg on Al's site"}, "method": {"name": "HSE06 supercell at one k-point, with the atoms held where r²SCAN+rVV10 left them after a search in PBEsol, and corrected for its size", "program": "VASP 6.6.1, with our DFT code for the band gap and the permittivities, and pydefect 0.10.1 for the correction", "known_error": "Only two deep acceptors' levels were checked, which were 0.06 and 0.13 eV deeper than measured; it binds localised holes less deeply than our study in r²SCAN, by up to 2 eV in the widest gaps."}, "notes": ["Charges from +1 to −1 were calculated, in a supercell of 48 atoms whose images lie 11.4 Å apart. There, at one mean-value k-point, away from Γ, VASP relaxed nine defect structures with PBEsol, and then, with r²SCAN+rVV10, the best at each charge that the defect held. A relaxation stops, often at its first step in the second functional, once it is predicted to gain under 4 meV more in the first or 8 meV in the second, and that gain is counted. One that runs out of steps may have up to 50 meV left. The size correction (after Kumagai and Oba) uses a static permittivity of 4.8 to 5.8 by axis.", "The remaining notes are on the crystal's structure and ground state.", "The gap in r²SCAN+rVV10 is typically 20 to 30% too narrow, by our tests."], "caution": "Some of these results are doubtful; see the notes after them.", "structure": {"cell": {"a": 5.678, "c": 8.967}, "sites": [["Al", "2a", 0, 0, 0.25], ["P", "2b", 0.5, 0, 0.25], ["S", "8n", 0.2042, 0.2764, 0.6235]], "relaxed_in": "r²SCAN+rVV10", "starting_structure": "a calculated one from the Materials Project"}, "values": {"stable_charges": null, "transition_levels": null}, "ground_state": {"method": "r²SCAN+rVV10", "program": "our DFT code", "energy_above_hull_meV_per_atom": 0, "magnetic_order": "none"}, "notes_on_the_results": {"notes": ["VASP then ran HSE06 on four of the defect's structures and on the perfect cell, with the atoms held. Those are the states that were stable in r²SCAN or might become so, and the hybrid hasn't tested any other charge. The valence-band top is the perfect cell's highest level, moved by r²SCAN's step from its k-point to the true top, and the gap of 3.7 eV is HSE06's by our DFT code.", "Its levels in HSE06 aren't settled, since not every run finished soundly.", "Counting from the valence-band top, the study from r²SCAN+rVV10's energies, in the same gap, has (+1/0) unsettled at 0.01 eV; (0/−1) at 1.19 eV. That study's energy at a charge of 0 isn't plain r²SCAN's, whose self-interaction tends to spread a carrier. The trapped hole's energy is taken from its orbital, as calculated in the same structure without that carrier.", "These further numbers aren't settled. By HSE06's own states, at +1, 0 and −1, (+1/0) lies 0.50 eV above the valence-band top, and (0/−1) lies 0.70 eV above the valence-band top."]}, "run_times": {"this_property": ["Our DFT code, r²SCAN single point, 2 runs (12 atoms): 7 s (36 k-points) and 13 s (150 k-points) on 4 vCPUs (AMD EPYC).", "Our DFT code, r²SCAN single point with band energies, 4 runs (12 atoms): from 8 s (64 k-points, bands at 4 k-points) to 15 s (36 k-points, bands at 44 k-points) on 4 vCPUs (AMD EPYC), summing to 43 s.", "Our DFT code, HSE06 single point with band energies (12 atoms, 32 k-points, bands at 2 k-points): 41 s on 16 vCPUs (AMD EPYC).", "Our DFT code, r²SCAN DFPT Γ-point phonons, permittivity and Born charges with their ground state (12 atoms, 36 k-points, further k-points of its own for the field's response): 16 s on 16 vCPUs (AMD EPYC).", "pydefect, finite-size charge corrections, 18 runs: 2 to 4 s each on 4 vCPUs, summing to 54 s.", "Its runs, timed or not, include those on the perfect crystal, and the semilocal search for the defect's structures."]}}